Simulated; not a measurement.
{"formula": "BiCuO2", "space_group": "P2_1/m", "property": "point defect", "of": {"defect": "Cu vacancy"}, "method": {"name": "HSE06 supercell at one k-point, with the atoms held where r²SCAN+rVV10 left them after a search in PBEsol, and corrected for its size", "program": "VASP 6.6.1, with our DFT code for the band gap and the permittivities, and pydefect 0.10.1 for the correction"}, "notes": ["Charges from +1 to −1 were calculated, in a supercell of 64 atoms whose images lie 9.7 Å apart. There, at one mean-value k-point, away from Γ, VASP relaxed ten defect structures with PBEsol, and then, with r²SCAN+rVV10, the best at each charge that the defect held. A relaxation stops, often at its first step in the second functional, once it is predicted to gain under 4 meV more in the first or 8 meV in the second, and that gain is counted. One that runs out of steps may have up to 50 meV left. The size correction (after Kumagai and Oba) uses a static permittivity of 7 to 37 by axis.", "A shallow level's depth isn't the hybrid's own, since the model takes its mass and permittivity from the study in r²SCAN.", "The remaining notes are on the crystal's structure and ground state.", "r²SCAN binds monovalent Cu in oxides too weakly against divalent Cu and the metal, by about 0.1 eV for each Cu atom in our test against measurement. So it makes Cu₂O unstable against CuO and Cu, though the real one is stable.", "r²SCAN+rVV10 puts Cu's and Ag's filled d levels too high, so such a compound's gap is typically 0.8 to 1.5 eV too narrow, and can close."], "caution": "Some of these results are doubtful; see the notes after them.", "values": {"host_band_gap_eV": 1.83, "stable_charges": [0, -1], "transition_levels": [{"charges": "0/-1", "above_valence_band_eV": 0.04, "below_conduction_band_eV": 1.79, "kind": "shallow acceptor"}]}, "structure": {"cell": {"a": 6.019, "b": 3.559, "c": 6.624, "beta": 117.71}, "sites": [["Bi", "2e", 0.0864, 0.25, 0.2723], ["Cu", "2e", 0.4667, 0.25, 0.8393], ["O", "2e", 0.1248, 0.25, 0.6964], ["O", "2e", 0.7994, 0.25, 0.9205]], "relaxed_in": "r²SCAN+rVV10", "starting_structure": "a calculated one from the Materials Project"}, "ground_state": {"method": "r²SCAN+rVV10", "program": "our DFT code", "energy_above_hull_meV_per_atom": 63, "magnetic_order": "none"}, "notes_on_the_results": {"notes": ["VASP then ran HSE06 on two of the defect's structures and on the perfect cell, with the atoms held. Those are the states that were stable in r²SCAN or might become so, and the hybrid hasn't tested any other charge. The valence-band top is the perfect cell's highest level, moved by r²SCAN's step from its k-point to the true top, and the gap of 1.8 eV is HSE06's by our DFT code. These values leave out spin–orbit coupling, which narrows the ground state's gap by 0.07 eV.", "As the Fermi level rises through the gap, the defect's charge goes from 0 to −1. (0/−1) is shallow: no deeper state of its hole was found, and a hydrogen-like model with a calculated band mass of 1.4 free-electron masses binds it by roughly 0.044 eV. No positive state was found to be stable in the gap.", "Counting from the valence-band top, the study from r²SCAN+rVV10's energies, in the same gap, has (0/−1) shallow, about 0.044 eV from the valence-band top by a hydrogen-like model.", "At a charge of −1, its 2 nearest O (at first 1.82 Å away) move about 0.1 Å outwards.", "In HSE06 some of the charge is in a band at a charge of 0, so that state is left out.", "These further numbers aren't settled. A state at a charge of 0 isn't counted, since some of the charge is in a band. If it is counted, then by HSE06's own states, at 0 and −1, (0/−1) lies 0.15 eV above the valence-band top. The energy of so spread a hole depends on the cell. At its one k-point, the perfect crystal's highest filled level lies 0.08 eV below the valence-band top, and the hole gains up to 0.13 eV by exchange with itself.", "The remaining notes are on the crystal's structure and ground state.", "Learned potentials relaxed some other structures of this formula and put them higher, and DFT didn't calculate them, so one may still be lower."], "on_the_method": {"known_error": "This sort of defect wasn't checked systematically, but donors' levels deeper than 0.1 eV were 0.3 eV from measured ones on average, and anion vacancies' 0.5 eV."}}, "run_times": {"this_property": ["Our DFT code, r²SCAN single point, 2 runs (8 atoms): 7 s (80 k-points) and 12 s (288 k-points) on 4 vCPUs (AMD EPYC).", "Our DFT code, r²SCAN single point with band energies, 3 runs (8 atoms, 80 k-points): from 9 s (bands at 42 k-points) to 17 s (bands at 153 k-points) on 4 vCPUs (AMD EPYC), summing to 35 s.", "Our DFT code, HSE06 single point with band energies (8 atoms, 128 k-points, bands at 2 k-points): 60 s on 16 vCPUs (AMD EPYC).", "Our DFT code, r²SCAN single point with band energies (8 atoms, 150 k-points, bands at 4 k-points): 9 s on 4 vCPUs (AMD EPYC).", "Our DFT code, r²SCAN DFPT Γ-point phonons, permittivity and Born charges with their ground state (8 atoms, 180 k-points, further k-points of its own for the field's response): 44 s on 16 vCPUs (AMD EPYC).", "pydefect, finite-size charge corrections, 10 runs: 2 to 3 s each on 4 vCPUs, summing to 21 s.", "Its runs, timed or not, include those on the perfect crystal, and the semilocal search for the defect's structures."]}}